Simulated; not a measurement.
{"formula": "CoFe2(PO4)3", "space_group": "R-3c", "property": "effective masses", "method": {"name": "r²SCAN+U without spin–orbit coupling or phonons, as the bare bands' conductivity masses, averaged over each edge's carriers at 300 K", "program": "The DFT code and BoltzTraP2 26.3.1"}, "notes": ["A carrier's mass is the harmonic mean over directions.", "The distance to the next band is the least at one k-point, among the states within 0.1 eV of the edge.", "The masses are averaged over magnetic domains.", "The moments are held in their order, which a real crystal may have lost at 300 K. Another order, even of nearly the same energy, can halve or double a heavy mass.", "These masses can depend strongly on the U, and with the same U two codes differed by a quarter in one of our tests. Real carriers in such a crystal may hop as small polarons, which are left out.", "Coordinates of k are in the reciprocal axes of the conventional cell.", "The remaining notes are on the crystal's structure and ground state.", "In our tests on oxides, the gap in r²SCAN with a U missed measured ones by 0.5 eV on average, and was about as often too wide as too narrow.", "r²SCAN+U can choose the wrong magnetic order, or give one to a crystal that really has none."], "caution": "Some of these results are doubtful; see the notes after them.", "values": {"electron_mass_mₑ": 16, "electron_masses_by_direction_mₑ": {"in the ab plane": 24, "along c": 9.3}, "electron_density_of_states_mass_mₑ": 11, "effective_density_of_conduction_states_at_300_K_per_cm3": 9.3e+20, "conduction_bottom_at": "Γ", "distance_to_the_next_conduction_band_of_its_spin_eV": 0.13, "hole_mass_mₑ": 4.1, "hole_masses_by_direction_mₑ": {"in the ab plane": 3.4, "along c": 7.4}, "hole_density_of_states_mass_mₑ": 6.3, "effective_density_of_valence_states_at_300_K_per_cm3": 4e+20, "valence_top_at": "zone-boundary point k = (0, 0, 1.5)", "distance_to_the_next_valence_band_of_its_spin_eV": 0.0}, "structure": {"cell": {"a": 8.566, "c": 20.042}, "sites": [["Co", "6b", 0, 0, 0], ["Fe", "12c", 0, 0, 0.1457], ["P", "18e", 0.2983, 0, 0.25], ["O", "36f", 0.0099, 0.177, 0.9285], ["O", "36f", 0.0128, 0.2053, 0.3121]], "relaxed_in": "r²SCAN+U (U = 2.3 eV on Co and 2.5 eV on Fe)", "starting_structure": "a calculated one from the Alexandria database"}, "ground_state": {"method": "r²SCAN+U", "program": "dft", "energy_above_hull_meV_per_atom": 60, "magnetic_order": "antiferromagnetic", "kind_of_order_is_decided_in_this_method": false}, "notes_on_the_results": {"notes": ["HSE06 puts the valence top at zone-boundary point k = (0.5, 0, 0.5), so the holes' masses may differ from these.", "The gap of these bands, 0.66 eV, is well under HSE06's, 1.79, but HSE06 can overstate the gaps of such compounds, so either may be the nearer.", "The remaining notes are on the crystal's structure and ground state.", "The magnetic order is undecided, since the runs disagree on how the lowest states rank.", "Against the structure on which the magnetic orders were first compared, the lowest one's relaxation strains the crystal by up to 2.2% and shifts atoms by up to 0.09 Å."], "on_the_method": {"known_error": "We have no test on magnets or on bands as narrow as its electrons' and holes', whose masses depend strongly on the functional and the U, and whose real carriers often hop as small polarons."}}, "run_times": {"this_property": ["r²SCAN+U single point with band energies, 6 runs (36 atoms, 105 k-points, spin-polarised): from 55 s (bands at 1 k-point) to 3.7 min (bands at 320 k-points) on 16 vCPUs (AMD EPYC), summing to 15 min.", "BoltzTraP2, band interpolation and Boltzmann transport (36 atoms, 22 bands, 607 irreducible k-points): 13 s on 4 vCPUs (AMD EPYC).", "Together these used 3.9 vCPU-hours."]}}